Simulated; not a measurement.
{"formula": "Ho2Fe2Si2C", "space_group": "C2/m", "property": "electric field gradients and quadrupole couplings", "method": {"name": "r²SCAN", "program": "our DFT code", "known_error": "In our tests on 74 crystals, none a known magnet or with a U, 83 quadrupole couplings lay typically 10% from the measured ones, but small ones can be far off, and in four salts with nearly degenerate d orbitals Fe's Mössbauer splittings were mostly 1.6 to 3 times too large."}, "notes": ["The gradients are for atoms at rest. Vzz is the tensor's principal value of largest size.", "The gradients are those of the magnetic state, whose order, uneven filling of the orbitals or slight distortion can give a site a gradient or an asymmetry that the structure's symmetry forbids. Where it makes a site's atoms differ, the largest is given.", "In our tests on five metals of lanthanides with 4f in the core, each relaxed in both codes, our DFT code's and VASP's gradients at atoms other than the lanthanide and Pt differed by up to a quarter, and small ones and their asymmetries by more.", "The remaining notes are on the crystal's structure and ground state.", "Ho is calculated as trivalent, with its 4f electrons held in the core, so their moment and levels are left out. Its PAW file is pslibrary's, regenerated with an added f projector that was set by agreement with VASP.", "r²SCAN can give a metal moments that are too large, or that the real one lacks, and can choose the wrong order."], "caution": "Some of these results are doubtful; see the notes after them.", "values": {"sites": {"Ho": {"Vzz_1e21_V_per_m2": null}, "Fe": {"Vzz_1e21_V_per_m2": -2.78, "asymmetry": 0.57}, "Si": {"Vzz_1e21_V_per_m2": 3.75, "asymmetry": 0.71}, "C": {"Vzz_1e21_V_per_m2": -2.85, "asymmetry": 0.46, "Vzz_axis": "towards a neighbouring Fe"}}}, "structure": {"cell": {"a": 10.629, "b": 3.913, "c": 6.749, "beta": 130.01}, "sites": [["Ho", "4i", 0.4415, 0, 0.7079], ["Fe", "4i", 0.2015, 0, 0.0987], ["Si", "4i", 0.158, 0, 0.7114], ["C", "2a", 0, 0, 0]], "relaxed_in": "r²SCAN", "starting_structure": "a calculated one from the Open Quantum Materials Database"}, "ground_state": {"method": "r²SCAN", "program": "our DFT code", "energy_above_hull_meV_per_atom": 0, "magnetic_order_without_4f_moments": "antiferromagnetic"}, "notes_on_the_results": {"notes": ["In 10²¹ V/m², Vzz comes out as −2.41 (asymmetry 0.60) at Ho. That isn't given as a value, since the 4f electrons are frozen as a round shell, which leaves out their own gradient.", "By Löwdin's projections, C's p orbital along the axis of Vzz holds 1.19 electrons, and the two across it 1.09 each on average. These counts move charge from anions to cations, so they compare only between sites with like neighbours, and to about 0.03 electron. In our tests an imbalance of under 0.2 electron followed the gradient poorly.", "At Fe and Si, a coarser mesh of k-points may change the gradient by up to a quarter, or by 0.04 × 10²¹ V/m² where it is small.", "The remaining notes are on the crystal's structure and ground state.", "In its magnetic order, a distortion shifts atoms by up to 0.01 Å, which is averaged out in the structure that is given."]}, "run_times": {"this_property": ["Our DFT code, r²SCAN single point with electric field gradients, 2 runs (14 atoms, spin-polarised): 1.9 min (486 k-points) and 4.0 min (924 k-points) on 16 vCPUs (AMD EPYC).", "Our DFT code, r²SCAN single point (14 atoms, 576 k-points, spin-polarised): 97 s on 16 vCPUs (AMD EPYC).", "Together these used 2.0 vCPU-hours."]}}